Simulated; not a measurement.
{"formula": "CaSiN2", "space_group": "P2_1/c", "property": "band gap under pressure", "method": {"name": "r²SCAN, from cells of slightly less and more volume with the shape and atoms relaxed, at 0 K", "program": "dft", "known_error": "In our tests of r²SCAN on nine mostly stiff crystals without moments, the gap's dE/d ln V was on average 1.0 eV from the measured one and its dE/dP 7 meV per GPa, though a soft crystal's error per GPa can be many times that."}, "notes": ["The remaining notes are on the crystal's structure and ground state.", "The gap in r²SCAN is typically 20 to 30% too narrow, by our tests."], "structure": {"cell": {"a": 5.621, "b": 7.232, "c": 5.327, "beta": 111.81}, "sites": [["Ca", "4e", 0.1575, 0.092, 0.3224], ["Si", "4e", 0.3984, 0.6414, 0.4043], ["N", "4e", 0.2745, 0.0804, 0.9309], ["N", "4e", 0.3044, 0.6856, 0.0649]], "relaxed_in": "r²SCAN", "starting_structure": "a calculated one from the Alexandria database"}, "values": {"gap_slope_with_pressure_meV_per_GPa": 22.1, "gap_slope_with_log_volume_eV": -2.62, "least_direct_gap_slope_with_log_volume_eV": -3.05, "hydrostatic_bulk_modulus_GPa": 118}, "ground_state": {"method": "r²SCAN", "program": "dft", "energy_above_hull_meV_per_atom": 25, "band_gap_eV": 4.23, "magnetic_order": "none"}, "notes_on_the_results": {"notes": ["With 2% less and more volume (steps of 0.02 in ln V), and the shape and atoms relaxed, the pressure changes by +2.49 and −2.24 GPa, which is a bulk modulus of 118 GPa. Each 1% of volume changes a by 0.50%, b by 0.24% and c by 0.30%, and the angles too.", "The r²SCAN gap changes by +50 meV when squeezed and by −55 meV when stretched, so dE/d ln V is −2.62 eV and dE/dP is 22.1 meV per GPa.", "The least direct gap changes by +58 meV when squeezed and by −64 meV when stretched, so its dE/d ln V is −3.05 eV and its dE/dP is 25.7 meV per GPa.", "The remaining notes are on the crystal's structure and ground state.", "The crystal lies 25 meV per atom above another structure of this formula, one from our own calculations in space group P2_12_12_1.", "Another structure of this formula, a measured one (COD 4311197) in space group Pbca, lies 10 meV per atom below the crystal."]}, "run_times": {"this_property": ["r²SCAN relaxation in a fixed cell, 9 runs (16 atoms, 210 k-points): from 6 s (1 step) to 29 s (4 steps) on 16 vCPUs, summing to 1.9 min.", "r²SCAN single point with band energies, 3 runs (16 atoms, 48 k-points): from 5 s (bands at 63 k-points) to 7 s (bands at 73 k-points) on 16 vCPUs (AMD EPYC), summing to 17 s.", "Together these used 35 vCPU-minutes."]}}